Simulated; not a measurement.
{"formula": "CaCuSi", "space_group": "P6_3/mmc", "property": "a calculation that gave no result", "of": {"calculation": "the spins' linear response", "settings": {"transition": "Curie", "functional": "r2SCAN"}}, "method": {"name": "the spins' linear response, for the crystal as relaxed in r²SCAN", "program": "dft"}, "caution": "The crystal's structure or ground state is in some doubt; see the notes after the results.", "structure": {"cell": {"a": 4.018, "c": 8.618}, "sites": [["Ca", "2a", 0, 0, 0], ["Cu", "2c", "1/3", "2/3", 0.25], ["Si", "2d", "1/3", "2/3", 0.75]], "relaxed_in": "r²SCAN", "starting_structure": "a calculated one from the Alexandria database"}, "ground_state": {"method": "r²SCAN", "program": "dft", "energy_above_hull_meV_per_atom": 12, "magnetic_order": "ferromagnetic", "kind_of_order_is_decided_in_this_method": false}, "notes_on_the_results": {"notes": ["The calculation in r²SCAN gave no ordering temperature. In this calculation the moments die, so there is nothing to couple.", "The remaining notes are on the crystal's structure and ground state.", "Another structure of this formula, one built by analogy with a form of CaCuSn, in space group Imm2, lies 10 meV per atom below the crystal.", "DFT often gives a metal weak moments that the real one lacks, so this one's may not be real."]}, "run_times": {"this_calculation": ["r²SCAN single point (6 atoms, 196 k-points, spin-polarised, light settings): 9 s on 4 vCPUs (Intel Xeon)."]}}